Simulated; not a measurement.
{"formula": "AgBiSeS", "space_group": "P6_3mc", "property": "a calculation that gave no result", "of": {"calculation": "a switching path"}, "method": {"name": "a switching path, for the crystal as relaxed in r²SCAN+rVV10", "program": "The DFT code for the ground state"}, "notes": ["The remaining notes are on the crystal's structure and ground state.", "r²SCAN+rVV10 puts Cu's and Ag's filled d levels too high, so such a compound's gap is typically 0.6 to 1.1 eV too narrow, and can close.", "With spin–orbit coupling a gap in r²SCAN+rVV10 is usually too narrow, so it needn't be nearer the real one than the gap without."], "structure": {"cell": {"a": 4.143, "c": 13.876}, "sites": [["Ag", "2a", 0, 0, 0], ["Bi", "2b", "1/3", "2/3", 0.2227], ["Se", "2b", "1/3", "2/3", 0.5909], ["S", "2a", 0, 0, 0.3233]], "relaxed_in": "r²SCAN+rVV10", "starting_structure": "a calculated one from the Alexandria database"}, "ground_state": {"method": "r²SCAN+rVV10", "program": "dft", "energy_above_hull_meV_per_atom": 24, "magnetic_order": "none"}, "notes_on_the_results": {"notes": ["The polarisation would be the change from a reference, a non-polar structure halfway to the reversed crystal, and each one that DFT was given couldn't be relaxed, or changed too far as it relaxed. The search found only far references, which take a large shear, or a shift of over 1.2 Å for some atom or 0.56 Å as a root mean square. A real crystal may well not switch by so long a route. Of four far references that were found, DFT was given only the one that a learned potential, PET-OMat, chose after relaxing each itself. No value here is the potential's."]}, "run_times": {"this_calculation": ["The learned potential PET-OMat, screening of polarisation-switching paths (8 atoms, 4 paths): 13 s on 4 vCPUs (AMD EPYC).", "r²SCAN+rVV10 relaxation (8 atoms, 48 k-points, 19 steps): 23 s on 4 vCPUs (AMD EPYC).", "r²SCAN+rVV10 relaxation, 2 runs (8 atoms): 26 s (600 k-points, 6 steps) and 43 s (216 k-points, 7 steps) on 16 vCPUs (Intel Xeon).", "r²SCAN+rVV10 single point (8 atoms, 600 k-points): 8 s on 16 vCPUs (AMD EPYC).", "Together these used 23 vCPU-minutes."]}}